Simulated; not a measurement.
{"formula": "Zr5Ti7O24", "space_group": "P2", "property": "refractive index and optical absorption", "method": {"name": "r²SCAN by independent particles, moved to HSE06's gap, without excitons, local fields, phonons or spin–orbit coupling", "program": "dft", "known_error": "In our tests on 54 crystals with direct gaps over 1.2 eV, it missed the refractive index measured below the gap by 3% on average, while Abbe numbers were about a quarter too high, and absorption near the edge was often only half the measured."}, "notes": ["The onsets share the error of HSE06's gap. In our tests on 35 oxides of early transition metals to which it gave over 4 eV, HSE06's gap was always wider than the measured one, mostly an edge of absorption, by 1.0 eV on average.", "The remaining notes are on the crystal's structure and ground state.", "In a wide-gap oxide of Ti, V, Nb, Ta, Mo or W, the gap in r²SCAN is typically 0 to 15% below the measured edge of absorption, by our tests."], "values": {"refractive_index_at_long_wavelengths": 2.26, "electronic_permittivity": 5.09, "refractive_index_at_589_nm": 2.32, "refractive_index_at_589_nm_by_polarisation": {"along b": 2.23, "at 16° from c": 2.35, "at 19° from a": 2.39}, "birefringence_at_long_wavelengths": 0.146, "birefringence_at_589_nm": 0.162, "abbe_number": 26, "onset_of_direct_absorption_at_1_per_μm_eV": 4.71, "onset_above_band_gap_eV": 0.19, "onset_of_direct_absorption_at_10_per_μm_eV": 4.93, "direct_absorption_at_589_nm_per_μm": 0, "efficiency_of_an_ideal_solar_cell_0.5_μm_thick_by_direct_absorption_percent": 0.0}, "structure": {"cell": {"a": 4.804, "b": 5.488, "c": 14.972, "beta": 92.28}, "sites": [["Zr", "1a", 0, 0, 0], ["Zr", "1b", 0, 0.4078, 0.5], ["Zr", "1c", 0.5, 0.4903, 0], ["Zr", "2e", 0.0207, 0.9733, 0.3349], ["Ti", "1d", 0.5, 0.8621, 0.5], ["Ti", "2e", 0.024, 0.382, 0.1716], ["Ti", "2e", 0.4742, 0.5033, 0.6698], ["Ti", "2e", 0.4783, 0.8814, 0.834], ["O", "2e", 0.1919, 0.3035, 0.9349], ["O", "2e", 0.197, 0.0775, 0.7815], ["O", "2e", 0.2201, 0.2861, 0.6152], ["O", "2e", 0.2209, 0.5853, 0.7682], ["O", "2e", 0.2464, 0.0836, 0.4479], ["O", "2e", 0.2574, 0.3019, 0.276], ["O", "2e", 0.2423, 0.7638, 0.5922], ["O", "2e", 0.2741, 0.0939, 0.1084], ["O", "2e", 0.2714, 0.588, 0.113], ["O", "2e", 0.2812, 0.7942, 0.9378], ["O", "2e", 0.2915, 0.5891, 0.4279], ["O", "2e", 0.3386, 0.8048, 0.2728]], "relaxed_in": "r²SCAN", "starting_structure": "a calculated one from the Alexandria database"}, "ground_state": {"method": "r²SCAN", "program": "dft", "energy_above_hull_meV_per_atom": 27, "magnetic_order": "none"}, "notes_on_the_results": {"notes": ["Every transition is moved up by 1.23 eV, which makes the least direct gap 4.53 eV, as in HSE06. That is also its band gap.", "The transition across r²SCAN's least direct gap, at Γ, is weak: its Kane energy 2|p|²/m is 0.05 eV, as a mean over polarisations. The first transition at that point whose mean Kane energy is 1 eV or more lies 1.01 eV higher.", "Some polarisation reaches 1 per μm at 4.65 eV, and at 4.82 eV all of them do, a spread of 0.18 eV. The first polarisation lies at 37° from a and the last along b, 90° apart.", "Up to 12 eV, the mean ε₂, smoothed, has peaks of 7.5 at 5.9 eV and 6.5 at 8.8 eV.", "The remaining notes are on the crystal's structure and ground state.", "Another structure of this formula, one from the Materials Project in space group Pc, lies 13 meV per atom below the crystal."]}, "run_times": {"this_property": ["HSE06 single point with band energies (36 atoms, 18 k-points, bands at 7 k-points): 86 s on 16 vCPUs (AMD EPYC).", "r²SCAN single point with independent-particle optics, 2 runs (36 atoms, 50 k-points): 39 s (1 k-point for the optics, 113 empty bands) and 11 min (153 empty bands) on 16 vCPUs (AMD EPYC).", "Together these used 3.5 vCPU-hours."]}}